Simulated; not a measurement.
{"layers_of": "PhEt", "formula": "C8H10", "series": "Only the coverage changes.", "abbreviations": {"PhEt": "ethylbenzene, C8H10"}, "face": "Ru(10-15)", "about": "Part of a network of reactions for the thermal atomic layer deposition of Ru on itself. The slab was cut from the crystal at rev-vdW-DF2's lattice (a = 2.711, c = 4.276 Å), and is 7.2 Å thick, with its lowest 50% of atoms held. It has narrow (0001) terraces, between steps of both close-packed sorts. In rev-vdW-DF2's tests of this slab with Cl, CO and an adatom, a finer k-mesh than the energies' moved an energy of adsorption by up to 0.01 eV (0.6%), a wider cell (where the site was the same) by 0.01 eV (0.6%), and more held layers by 0.13 eV (7.0%), where the percentages are of those energies' mean size.", "method": "Plane-wave PAW DFT in our DFT code. rev-vdW-DF2 made the structures and vibrations, from starts that learned potentials proposed, and r²SCAN+rVV10, optB88-vdW and RPBE are single points on those structures. optB88-vdW is close kin to rev-vdW-DF2, so their agreement shows little. RPBE has no dispersion, so it binds large fragments too weakly, to the slab and to each other. A star marks what is adsorbed. Energies are electronic, with no zero-point energy unless they say so. PET-MAD ran with D3 dispersion. The slab is Ru80, with its lowest 40 atoms held, in a cell of 1.35 nm² by 27.5 Å, with a dipole correction. Its k-mesh is 2×2 shifted for structures and 3×3 for energies, which are extrapolated from a Gaussian smearing of 0.2 eV. Each energy had a search for lower electronic states. rev-vdW-DF2's also tested for a magnet, and the other methods have spin only where it found one. Each layer is the lowest that was found with every copy whole and touching the slab, and with no atom of the slab over about 1.8 Å from its site. It has to repeat with the cell, so an order that doesn't fit is missed. Copies may not come within bonding distance, of about 1.25 single bonds, except by metal, Si or B atoms, or as bare P. Nothing here tests a layer against breaking up, or against a compound of the film. The cell holds only a few copies, and some counts can't pack evenly in it. So where the binding jumps, and by how much, depends on the cell as well as on the ligand. ", "known_errors": ["Against 9 binding energies of H, O and small molecules on Ru, Rh and Ir, derived from measurements, the mean absolute error was 0.33 eV (29% of the mean size) in rev-vdW-DF2, 0.49 (43%) in r²SCAN+rVV10, 0.33 (29%) in optB88-vdW and 0.29 (25%) in RPBE. In rev-vdW-DF2, all of them were too strong. RPBE's error is mostly that of NH₃ and two alkanes, which it binds too weakly or not at all. In rev-vdW-DF2, 7 differences between them of over 0.2 eV (0.61 on average) were 25% off, and 100% had the right sign. So rev-vdW-DF2 missed our pass mark (0.2 eV and 25%, with differences under 50% off and 85% right in sign). Trends between faces are barely tested. No measured case had a halogen, a precursor or a large ligand, or was on Mo or a compound.", "Against the 7 densest layers seen in vacuum on Ru and Rh, the mean absolute error was 0.10 of a layer (17% of the mean size) in rev-vdW-DF2, 0.14 (23%) in r²SCAN+rVV10, 0.10 (17%) in optB88-vdW and 0.08 (14%) in RPBE. Ours end where one more molecule binds by under 30 kT, partly at assumed temperatures, and Cl's and Br's were 56% and 31% too dense in rev-vdW-DF2, though slow sticking may limit the measured ones. Against 2 measured falls of binding with coverage on Ru, the mean absolute error was 0.18 eV (41% of the mean size) in rev-vdW-DF2, 0.15 (34%) in r²SCAN+rVV10, 0.18 (40%) in optB88-vdW and 0.07 (16%) in RPBE. So rev-vdW-DF2 met our pass mark (20% in the layers, and 0.2 eV and 50% in the falls). No measured case was of a large ligand, or on Mo or a compound.", "For 42 random fragments and faces, a search twice as long from another seed differed by 0.010 eV a copy on average over 216 counts (4% of their mean change with coverage), and 0.24 at worst, where no atom of the slab had moved by over 0.8 Å. Where one had, it was 0.037 eV a copy on average over 69 counts (11% of their mean change with coverage), and 0.23 at worst.", "In 54 random cases with no spin in the narrower cells, VASP's r²SCAN+rVV10 gave the changes in a copy's mean energy with coverage within 0.011 eV of this program's on average (2.4% of their mean size), and 0.05 eV at worst."], "search": "At each count the learned potential PET-MAD began 48 to 128 relaxations, of ordered and random arrangements and of changes to the lowest. Another learned potential also ranked the lowest, with short anneals. DFT relaxed up to 5 of each count, and a lower one may exist.", "reaction": "PhEt(g) → PhEt*", "how_to_read": "A further copy's energy is the mean for those added since the row before. Structures have z from the clean slab's highest atom, and leave out H. Distances between copies leave out H.", "clean_face_in_rev-vdW-DF2": {"sides_Å": [[12.57, 0.0], [-1.17, 10.78]], "repeats_of_its_smallest_cell": 4, "work_function_eV": 4.87, "highest_atoms_Å": "Ru 11.09 9.38 -2.29; Ru 11.38 6.69 -2.30; Ru 11.67 3.99 -2.30; Ru 11.97 1.30 -2.30; Ru 3.05 8.51 -1.58; Ru 3.34 5.82 -1.58; Ru 3.63 3.12 -1.58; Ru 3.93 0.43 -1.58; Ru 9.04 7.80 -1.49; Ru 9.34 5.10 -1.49; Ru 9.63 2.41 -1.49; Ru 8.75 10.49 -1.49; Ru 0.99 6.92 -0.91; Ru 1.29 4.23 -0.91; Ru 1.58 1.53 -0.91; Ru 0.70 9.62 -0.91; Ru 6.67 8.90 -0.76; Ru 6.97 6.21 -0.76; Ru 7.26 3.52 -0.76; Ru 7.55 0.82 -0.76; Ru 11.30 8.04 -0.15; Ru 11.60 5.35 -0.15; Ru 11.89 2.65 -0.15; Ru 11.01 10.74 -0.15; Ru 4.74 7.33 0.00; Ru 5.03 4.64 0.00; Ru 5.32 1.94 0.00; Ru 4.44 10.03 0.00"}, "layers": [{"copies": 1, "per_nm²": 0.7, "each_further_copy_eV": {"rev-vdW-DF2": -2.69, "r²SCAN+rVV10": -3.06, "optB88-vdW": -2.55, "RPBE": -0.87, "range": "2.19 eV, 96% of their mean size (0.51 eV without RPBE)", "signs": "agree"}, "in_rev-vdW-DF2": {"copies_by_their_bonds": {"C to 1 Ru (×6)": 1}, "bonds_to_the_slab_Å": {"C–Ru": "2.15 to 2.46"}, "mean_bader_charge_e": -0.3, "work_function_eV": 4.27, "largest_move_of_a_slab_atom_Å": 0.06, "structure_Å": "C -3.01 4.22 4.02; C -2.90 4.32 2.49; C -1.47 4.27 2.03; C -0.78 2.99 2.03; C 0.61 2.92 1.70; C 1.36 4.14 1.39; C 0.69 5.40 1.59; C -0.68 5.47 2.01"}}, {"copies": 2, "per_nm²": 1.5, "each_further_copy_eV": {"rev-vdW-DF2": -2.51, "r²SCAN+rVV10": -2.92, "optB88-vdW": -2.42, "RPBE": -0.51, "range": "2.41 eV, 115% of their mean size (0.50 eV without RPBE)", "signs": "agree"}, "mean_of_all_copies_eV": {"rev-vdW-DF2": -2.6, "r²SCAN+rVV10": -2.99, "optB88-vdW": -2.48, "RPBE": -0.69}, "in_rev-vdW-DF2": {"copies_by_their_bonds": {"C to 1 Ru (×6)": 2}, "bonds_to_the_slab_Å": {"C–Ru": "2.16 to 2.42"}, "to_the_nearest_other_copy_Å": "3.84", "mean_bader_charge_e": -0.35, "work_function_eV": 3.67, "largest_move_of_a_slab_atom_Å": 0.11, "structure_Å": "C 0.48 7.43 3.00; C -0.90 6.85 2.70; C -0.90 5.47 2.08; C -2.13 4.80 1.74; C -2.17 3.35 1.68; C -1.03 2.58 2.05; C 0.23 3.23 1.90; C 0.28 4.69 1.86; C 3.18 11.60 3.09; C 3.25 10.08 2.94; C 4.45 9.52 2.19; C 5.61 10.29 1.89; C 6.87 9.63 1.51; C 6.97 8.22 1.53; C 5.81 7.41 1.91; C 4.55 8.07 2.13"}}, {"copies": 3, "per_nm²": 2.2, "each_further_copy_eV": {"rev-vdW-DF2": -1.71, "r²SCAN+rVV10": -2.03, "optB88-vdW": -1.55, "RPBE": 0.77, "range": "2.80 eV, 185% of their mean size (0.48 eV without RPBE)", "signs": "differ, but only by RPBE's"}, "mean_of_all_copies_eV": {"rev-vdW-DF2": -2.3, "r²SCAN+rVV10": -2.67, "optB88-vdW": -2.17, "RPBE": -0.2}, "in_rev-vdW-DF2": {"copies_by_their_bonds": {"C to 1 Ru (×5); C to 2 Ru; H to 1 Ru": 1, "C to 1 Ru (×6)": 1, "C to 1 Ru (×5)": 1}, "bonds_to_the_slab_Å": {"C–Ru": "2.10 to 2.51", "H–Ru": "1.85"}, "to_the_nearest_other_copy_Å": "3.31 to 3.60", "mean_bader_charge_e": -0.47, "work_function_eV": 3.6, "largest_move_of_a_slab_atom_Å": 0.14, "structure_Å": "C 11.93 3.91 4.41; C 12.50 4.03 2.99; C 11.41 3.93 1.94; C 10.63 5.12 1.67; C 9.35 5.01 0.99; C 8.79 3.71 0.72; C 9.57 2.52 0.98; C 10.85 2.63 1.66; C 7.01 7.71 4.14; C 6.69 7.91 2.65; C 5.60 6.98 2.16; C 4.22 7.37 2.24; C 3.27 6.40 1.80; C 3.57 4.98 1.84; C 4.87 4.56 2.25; C 5.90 5.54 2.11; C 1.90 11.44 3.58; C 1.75 11.38 2.06; C 0.64 10.45 1.64; C 0.87 9.07 1.51; C -0.22 8.12 1.79; C -1.55 8.59 2.02; C -1.81 10.01 2.00; C -0.71 10.93 1.87"}}, {"copies": 4, "per_nm²": 3.0, "each_further_copy_eV": {"rev-vdW-DF2": -1.38, "r²SCAN+rVV10": -1.68, "optB88-vdW": -1.27, "RPBE": 1.21, "range": "2.89 eV, 209% of their mean size (0.41 eV without RPBE)", "signs": "differ, but only by RPBE's"}, "mean_of_all_copies_eV": {"rev-vdW-DF2": -2.07, "r²SCAN+rVV10": -2.42, "optB88-vdW": -1.95, "RPBE": 0.15}, "in_rev-vdW-DF2": {"copies_by_their_bonds": {"C to 1 Ru (×6)": 2, "C to 1 Ru (×4); C to 2 Ru (×2); H to 1 Ru": 1, "C to 1 Ru (×5)": 1}, "bonds_to_the_slab_Å": {"C–Ru": "2.09 to 2.54", "H–Ru": "1.88"}, "to_the_nearest_other_copy_Å": "3.28 to 3.32", "mean_bader_charge_e": -0.49, "work_function_eV": 3.31, "largest_move_of_a_slab_atom_Å": 0.17, "structure_Å": "C 5.11 -0.25 4.54; C 4.59 -0.09 3.11; C 5.68 0.38 2.17; C 5.87 1.81 2.10; C 7.09 2.37 1.58; C 8.20 1.50 1.26; C 8.03 0.09 1.34; C 6.78 -0.48 1.83; C 11.62 6.83 4.46; C 12.23 6.85 3.05; C 11.18 6.64 1.99; C 10.74 5.29 1.75; C 9.49 5.05 1.06; C 8.63 6.13 0.68; C 9.07 7.50 0.90; C 10.31 7.73 1.64; C -1.16 0.06 4.58; C -1.74 0.10 3.16; C -0.72 0.63 2.17; C 0.46 -0.12 1.87; C 1.66 0.54 1.41; C 1.74 1.96 1.36; C 0.56 2.74 1.73; C -0.66 2.07 2.06; C 6.35 6.85 4.81; C 6.61 6.95 3.30; C 5.42 6.48 2.51; C 4.31 7.32 2.31; C 3.14 6.81 1.65; C 2.98 5.38 1.59; C 3.96 4.51 2.09; C 5.27 5.06 2.31"}}, {"copies": 6, "per_nm²": 4.4, "each_further_copy_eV": {"rev-vdW-DF2": 3.11, "r²SCAN+rVV10": 3.11, "optB88-vdW": 2.76, "RPBE": 4.93, "range": "2.17 eV, 62% of their mean size (0.35 eV without RPBE)", "signs": "agree"}, "mean_of_all_copies_eV": {"rev-vdW-DF2": -0.34, "r²SCAN+rVV10": -0.58, "optB88-vdW": -0.38, "RPBE": 1.74}, "in_rev-vdW-DF2": {"copies_by_their_bonds": {"C to 1 Ru; C to 2 Ru": 2, "C to 1 Ru (×3); H to 1 Ru (×2)": 2, "C to 1 Ru (×2); H to 1 Ru (×2)": 2}, "bonds_to_the_slab_Å": {"C–Ru": "2.17 to 2.37", "H–Ru": "1.84 to 1.95"}, "to_the_nearest_other_copy_Å": "3.12 to 3.31", "mean_bader_charge_e": -0.33, "work_function_eV": 3.31, "largest_move_of_a_slab_atom_Å": 0.14, "structure_Å": "C 6.85 6.24 6.16; C 7.39 6.16 4.73; C 6.38 5.61 3.76; C 5.77 6.40 2.81; C 4.70 5.94 1.96; C 4.29 4.56 2.13; C 4.94 3.77 3.11; C 5.95 4.26 3.90; C 7.42 0.86 6.16; C 7.97 0.77 4.73; C 6.96 0.22 3.76; C 6.36 1.01 2.81; C 5.29 0.54 1.96; C 4.87 -0.83 2.13; C 5.52 -1.62 3.11; C 6.54 -1.13 3.90; C 10.46 10.39 5.24; C 10.36 11.12 3.90; C 9.70 10.35 2.78; C 9.38 11.03 1.53; C 8.18 10.56 0.77; C 7.71 9.23 1.11; C 8.34 8.47 2.09; C 9.27 9.05 2.97; C 11.05 5.00 5.24; C 10.95 5.73 3.90; C 10.29 4.96 2.78; C 9.96 5.64 1.53; C 8.77 5.17 0.77; C 8.29 3.84 1.12; C 8.92 3.08 2.09; C 9.86 3.66 2.97; C 1.93 6.19 5.96; C 2.73 6.62 4.72; C 1.85 7.13 3.60; C 1.16 8.36 3.76; C 0.19 8.75 2.85; C -0.18 7.93 1.76; C 0.57 6.70 1.52; C 1.59 6.37 2.47; C 2.52 0.80 5.96; C 3.32 1.23 4.72; C 2.43 1.74 3.60; C 1.74 2.97 3.76; C 0.78 3.36 2.85; C 0.40 2.54 1.75; C 1.15 1.31 1.52; C 2.17 0.98 2.47"}}], "denser_layers": "The search stopped once further copies bound over 3.5 eV more weakly than a lone one on PET-MAD. Beyond 4 in the cell further copies are unbound against PhEt(g) in every method, so those rows are forced packings. A real layer may saturate well before that.", "whether_the_methods_agree_on_further_copies": {"margin_eV": 0.05, "on_each_member's_sign": {"agree": 3, "disagree": 2}, "on_each_pair's_order": {"agree": 10, "disagree": 0}}, "run_times": ["a search for a fragment's layers with the learned potential PET-MAD (188 atoms): 3,789 s on 16 vCPUs (AMD EPYC).", "anneals by molecular dynamics, and relaxations with a learned potential, and not DFT, 5 runs (98 to 188 atoms): 90 to 143 s each on one shared H100.", "relaxations with a learned potential, and not DFT, 5 runs (98 to 188 atoms): 2 to 4 s each on one shared H100.", "rev-vdW-DF2 relaxation of a slab in our DFT code, 21 runs (80 to 188 atoms): 45 to 856 s each on 16 vCPUs (AMD EPYC).", "rev-vdW-DF2 single point on a slab in our DFT code, with a search for lower electronic states, 7 runs (80 to 188 atoms): 48 to 1,188 s each on 16 vCPUs (AMD EPYC).", "r²SCAN+rVV10 single point on a slab in our DFT code, with a search for lower electronic states, 6 runs (80 to 188 atoms): 332 to 431 s each on 16 vCPUs (AMD EPYC).", "optB88-vdW single point on a slab in our DFT code, with a search for lower electronic states, 6 runs (80 to 188 atoms): 48 to 151 s each on 16 vCPUs (AMD EPYC).", "RPBE single point on a slab in our DFT code, with a search for lower electronic states, 6 runs (80 to 188 atoms): 76 to 115 s each on 16 vCPUs (AMD EPYC)."]}